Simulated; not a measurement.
{"formula": "KPu2F8", "space_group": "C2/m", "property": "plasma frequency and Fermi velocity", "method": {"name": "r²SCAN+U (U = 1 eV on Pu)", "program": "The DFT code and BoltzTraP2 26.3.1", "known_error": "In our tests on 28 metals, its plasma frequencies missed the measured ones by 13% in the median and were mostly too high, most of all in the magnets Fe and FeSn, at 1.7 and 2.6 times the measured."}, "notes": ["BoltzTraP2 interpolated the bands from 1008 irreducible k-points. The sums over the Fermi surface are at 300 K, without spin–orbit coupling. The plasma frequency is Drude's, unscreened. All electrons are taken to have one mean free path λ, which isn't calculated. Correlations that make electrons heavier are left out.", "In reality an actinide's 5f bands are much changed by spin–orbit coupling and by correlation, which are left out, so these figures are only a rough guide wherever those bands reach the Fermi level.", "These figures depend on the U, and this method can leave a real Mott insulator metallic.", "These are the figures of the magnetic order that is given, and can change much with that order.", "The remaining notes are on the crystal's structure and ground state.", "r²SCAN+U can choose the wrong magnetic order, or give one to a crystal that really has none."], "caution": "Some of these results are doubtful; see the notes after them.", "values": {"plasma_frequency_eV": 0.28, "rms_fermi_velocity_1e5_m_per_s": 0.24, "resistivity_times_mean_free_path_1e-16_ohm_m2": 161, "lowest_plasma_frequency_eV": 0.12, "highest_plasma_frequency_eV": 0.4, "resistivity_times_mean_free_path_along_best_axis_1e-16_ohm_m2": 85.1, "resistivity_times_mean_free_path_along_worst_axis_1e-16_ohm_m2": 733, "spin_polarisation_of_current_percent": 100}, "structure": {"cell": {"a": 7.112, "b": 10.832, "c": 4.388, "beta": 100.28}, "sites": [["K", "2a", 0, 0, 0], ["Pu", "4h", 0, 0.3229, 0.5], ["F", "4g", 0, 0.2564, 0], ["F", "4i", 0.3878, 0, 0.2304], ["F", "8j", 0.192, 0.1452, 0.5784]], "relaxed_in": "r²SCAN+U (U = 1 eV on Pu)", "starting_structure": "a calculated one from the Alexandria database"}, "ground_state": {"method": "r²SCAN+U", "program": "dft", "energy_above_hull_meV_per_atom": 14, "magnetic_order": "ferromagnetic", "kind_of_order_is_decided_in_this_method": false}, "notes_on_the_results": {"notes": ["The plasma frequency is 0.40 eV along b, 0.24 along a and 0.12 normal to the ab plane, with a root mean square of 0.28.", "The resistivity times λ is 85.1 × 10⁻¹⁶ Ω m² along b, 182 along a and 733 normal to the ab plane, with a harmonic mean of 161.", "The mean plasma frequency is 0.28 eV for the majority spin and 0.00 eV for the minority spin, which add in squares. In these sums the two spins have 0.79 and 0.00 states per eV and atom. With one relaxation time, the current's spin polarisation is 100%, in favour of the majority spin.", "A plasma frequency under 0.2 eV may be mostly the k-mesh's noise.", "The remaining notes are on the crystal's structure and ground state.", "The ground state's moments on plutonium are the spins alone, without the orbital moments that spin–orbit coupling brings. The real moments on plutonium, and their order, may be quite different, or they may vanish.", "The magnetic order is undecided, since the lowest states are too close to rank with confidence.", "An order of the f orbitals shifts atoms by up to 0.04 Å, which is averaged out in the structure that is given.", "The ground state's Fermi level lies about 0.1 eV above a gap of about 1.5 eV, with 1 electron between them for every 11 atoms, and less than 0.1 eV below a gap of about 0.7 eV, with 1 hole between them for every 11 atoms.", "The crystal comes out as a metal with its U, which suits insulators: a U favours moments, and an order of charges or orbitals that would open a gap can be missed."]}, "run_times": {"this_property": ["r²SCAN+U single point with band energies, 5 runs (11 atoms, 588 k-points, spin-polarised): from 89 s (bands at 365 k-points) to 2.6 min (bands at 320 k-points) on 16 vCPUs, summing to 10 min.", "BoltzTraP2, band interpolation and Boltzmann transport, 3 runs (11 atoms, 2 bands): from 2 s (144 irreducible k-points) to 6 s (1,008 irreducible k-points) on 4 vCPUs (AMD EPYC), summing to 10 s.", "Together these used 2.8 vCPU-hours."]}}